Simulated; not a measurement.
{"formula": "PbSn3Po4", "space_group": "Cmmm", "property": "band gap", "method": {"name": "HSE06, without phonons or spin–orbit coupling, but for the values that name the coupling", "program": "dft", "known_error": "In our tests HSE06 closed several narrow gaps, of up to 0.3 eV, and an optical one of 0.75 eV. A zero can also be false where the real crystal has a lower symmetry."}, "notes": ["The calculation keeps the crystal's symmetry, so it could miss a gap that needs orbitals or charges to order, or atoms to pair.", "The remaining notes are on the crystal's structure and ground state.", "Nearly all the compounds of Po from which the hull is built are copies of like elements' compounds, so a missing competing phase is likelier than usual."], "caution": "The crystal's structure or ground state is in some doubt; see the notes after the results.", "values": {"band_gap_eV": 0.0, "band_gap_with_spin_orbit_eV": 0.0}, "structure": {"cell": {"a": 9.208, "b": 13.017, "c": 4.601}, "sites": [["Pb", "2a", 0, 0, 0], ["Sn", "2b", 0.5, 0, 0], ["Sn", "4f", 0.25, 0.25, 0.5], ["Po", "4h", 0.2548, 0, 0.5], ["Po", "4i", 0, 0.2524, 0]], "relaxed_in": "r²SCAN+rVV10", "starting_structure": "a guess, made by putting other elements into another crystal's structure, with its cell estimated from like compounds, by learned potentials and a fit to DFT's volumes"}, "ground_state": {"method": "r²SCAN+rVV10", "program": "dft", "energy_above_hull_meV_per_atom": 8, "band_gap_eV": 0.0, "band_gap_with_spin_orbit_eV": 0.0, "magnetic_order": "none"}, "notes_on_the_results": {"notes": ["The bands touch, cross or nearly do, so any gap is under 0.05 eV.", "The band edges aren't followed once the gap has closed, so how far the bands overlap or have crossed is unknown.", "When HSE06 is made self-consistent with spin–orbit coupling, any gap is still under 0.05 eV.", "The remaining notes are on the crystal's structure and ground state.", "The ground state's bands, in r²SCAN+rVV10, touch or overlap only slightly, and that functional can close a real gap."]}, "run_times": {"this_property": ["HSE06 single point with band energies (8 atoms, 54 k-points, bands at 7 k-points): 19 s on 16 vCPUs (AMD EPYC).", "HSE06+SOC single point with band energies (8 atoms, 54 k-points, bands at 3 k-points): 7.4 min on 32 vCPUs (Intel Xeon).", "Together these used 4.0 vCPU-hours."]}}